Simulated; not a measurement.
{"title": "The resistivity that dilute Sb adds to W", "method": "Plane-wave PAW DFT in our DFT code, at 570 eV with a Fermi–Dirac smearing of 0.1 eV. In a small cell of 64 sites, r²SCAN relaxed each defect from one or more shaken starts with no symmetry, and the lowest end was searched for lower electronic and magnetic states in each functional but LAK, which is run without spin, and only where r²SCAN finds no moment. A moment that gains under 0.01 eV is dropped. That form, and up to two within 0.2 eV of it, were then relaxed with their symmetry held in a large cell of 216 sites at the crystal's own lattice, which chose between them. The resistivity is that of a lone defect in the infinite metal, to all orders in the large cell's self-consistent potential (on 4×4×4 k-points), and is averaged over its equivalent sites and orientations. One at.% is one defect for each 100 of the crystal's atoms. PBEsol, RPBE and LAK take the same structure, scaled to their own volume of the crystal. It's the cold, dilute limit, with no phonons, clusters or Kondo effect, and with no spin–orbit coupling unless that is named.", "our tests": "In our r²SCAN tests on about ten symmetric defects in six good metals, a denser mesh or a smearing of 0.04 eV changed the resistivity by at most 2%, and a cell of half the size by at most 4% (or 5% for one very weak scatterer). On 28 impurities' places, about twice as many fresh starts of the same kinds found nothing lower by more than about 0.01 eV, but other kinds of start often did. The functionals' spread is no bound on the error. Where H, B, C, N, O, F, P, S, Cl or Ar stands for a host atom, it was also searched from farther off that site. That found a lower form or pair at about one site in five, as their records say. Other guests had that search only in a few roomy hosts. About 600 of the searched sites also had a wider search in VASP, which led to a still lower form or pair at about 4% of them, so some of the rest probably have one too.", "lab check": "This method passed its lab check on elemental metals. The main method differed from the measured residual resistivities of 67 solutes and vacancies, in 12 elemental metals, by 30% on average, where our limit for passing is 35%. The 6 vacancies were off by a factor of 1.6 on average (5 too high), and the 12 solutes in cobalt by a factor of 1.6 on average (11 too low). The worst was a magnetic solute, too low by a factor of 4.9 in r²SCAN, but within a quarter in three other functionals. The main method differed from 6 less certain values, among them Ru's only two, by a factor of 2.3 on average. We found no measurement for Rh, Ir or a compound.", "host": {"formula": "W", "structure": "bcc", "space group": "Im-3m (229)", "a, b and c in r²SCAN, Å": [3.169, 3.169, 3.169]}, "defects": [{"defect": "Sb on the W site", "the added resistivity in the dilute limit, in µΩ·cm per at.%, as a mean over directions": {"r²SCAN": 8.62, "PBEsol": 7.75, "RPBE": 8.22, "LAK": 10.2}, "the methods' range, as % of their mean": 28, "that resistivity from the small cell, in r²SCAN": {"relaxed": 8.49, "with the host's atoms left on their sites": 8.6, "relaxed, with spin–orbit coupling": 12.8}, "the relaxed defect, in r²SCAN": {"nearest atoms' distances from it, Å (and those of their sites in the perfect crystal)": ["8 W at 2.80 (2.74)", "6 W at 3.17 (3.17)"], "largest move of a host atom, Å": 0.06, "swelling of the crystal at a fixed number of sites, Å³, from the stress": 3.4, "Bader charge, e": -0.35}, "search": {"starts": 1}, "doubts": ["Some of these results are doubtful; see the notes after them."], "notes_on_the_results": {"doubts": ["Spin–orbit coupling, which these values lack, raises the small cell's by 51%."]}}], "series": ["The resistivity of Sb in place of an atom in conductors for wiring", "The resistivity of foreign atoms on the W site of W"], "structures, in r²SCAN": {"crystal": {"primitive vectors, Å": [[-1.5845, 1.5845, 1.5845], [1.5845, -1.5845, 1.5845], [1.5845, 1.5845, -1.5845]], "atoms, Å": ["W 0 0 0"], "supercell, in primitive vectors": [[6, 0, 0], [0, 6, 0], [0, 0, 6]]}, "Sb on the W site": {"place in the crystal, Å": [0.0, 0.0, 0.0], "nearest atoms, from there": ["Sb 0 0 0", "W 1.619 1.619 -1.619", "W -1.619 -1.619 1.619", "W 1.619 -1.619 1.619", "W -1.619 1.619 -1.619", "W -1.619 1.619 1.619", "W 1.619 1.619 1.619", "W 1.619 -1.619 -1.619", "W -1.619 -1.619 -1.619", "W 3.169 0 0", "W -3.169 0 0", "W 0 3.169 0", "W 0 0 3.169", "W 0 -3.169 0", "W 0 0 -3.169", "W 0 -3.177 3.177", "W 0 3.177 -3.177", "W -3.177 0 3.177", "W 3.177 3.177 0", "W 3.177 0 3.177", "W -3.177 3.177 0", "W 0 3.177 3.177", "W 0 -3.177 -3.177", "W 3.177 0 -3.177", "W 3.177 -3.177 0", "W -3.177 0 -3.177", "W -3.177 -3.177 0"]}}, "run_times": ["r²SCAN relaxation of the perfect crystal in our DFT code (1 atoms): 5 s on 8 vCPUs (AMD EPYC).", "r²SCAN relaxations from several starts, without symmetry, in our DFT code (64 atoms): 1,043 s on 16 vCPUs (Intel Xeon 6975P-C).", "r²SCAN search for lower electronic states in our DFT code (64 atoms): 689 s on 16 vCPUs (Intel Xeon 6975P-C).", "PBEsol stresses of the perfect crystal, for its volume, in our DFT code (1 atoms): 7 s on 8 vCPUs (AMD EPYC).", "PBEsol search for lower electronic states in our DFT code (64 atoms): 214 s on 16 vCPUs (AMD EPYC 9755).", "RPBE stresses of the perfect crystal, for its volume, in our DFT code (1 atoms): 7 s on 8 vCPUs (AMD EPYC).", "RPBE search for lower electronic states in our DFT code (64 atoms): 348 s on 16 vCPUs (Intel Xeon 6975P-C).", "r²SCAN relaxation in our DFT code (216 atoms): 118 s on 16 vCPUs (AMD EPYC).", "r²SCAN residual resistivity in our DFT code, 3 runs (64 to 216 atoms): 32 to 776 s each on 16 vCPUs (AMD EPYC, Intel Xeon 6975P-C, Intel Xeon Platinum 8488C).", "PBEsol residual resistivity in our DFT code (216 atoms): 417 s on 16 vCPUs (Intel Xeon 6975P-C).", "RPBE residual resistivity in our DFT code (216 atoms): 814 s on 16 vCPUs (Intel Xeon).", "LAK stresses of the perfect crystal, for its volume, in our DFT code (1 atoms): 7 s on 8 vCPUs (AMD EPYC).", "LAK residual resistivity in our DFT code, in which at least one calculation stopped for want of memory: 289 s on 16 vCPUs (Intel Xeon 6975P-C).", "LAK residual resistivity in our DFT code (216 atoms): 33 s on one H100.", "r²SCAN+SOC residual resistivity in our DFT code (64 atoms): 300 s on 16 vCPUs (AMD EPYC).", "r²SCAN single point on the perfect supercell in our DFT code, 2 runs (64 to 216 atoms): 17 to 57 s each on 16 vCPUs (AMD EPYC).", "PBEsol single point on the perfect supercell in our DFT code (216 atoms): 54 s on 16 vCPUs (AMD EPYC).", "RPBE single point on the perfect supercell in our DFT code (216 atoms): 72 s on 16 vCPUs (AMD EPYC).", "r²SCAN stresses of the perfect crystal, for its volume, in our DFT code (1 atoms): 6 s on 8 vCPUs (AMD EPYC)."]}